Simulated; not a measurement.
{"formula": "Sr2P2Se6", "space_group": "P2_1/c", "property": "Seebeck coefficient against doping and temperature", "of": {"carriers": "holes"}, "method": {"name": "Boltzmann equation at a constant relaxation time, on r²SCAN's bands with spin–orbit coupling and without rVV10", "program": "The DFT code and BoltzTraP2 26.3.1", "known_error": "In our only tests with gaps over 1 eV in r²SCAN, on three oxides and TiCoSb, whose gaps reach 2.2 eV, it fell short of all 14 measured coefficients, typically by a third. Our checks add no k-points between the lines that a note describes, so a value can occasionally be off by several times what they show, above all where many bands cross near an edge, as in a supercell."}, "notes": ["Each mass is that of one parabolic band with as many holes and the same conductivity or Seebeck coefficient.", "The values without an axis are for grains of all orientations side by side. In so low a symmetry the axes are the conductivity's principal ones, which are found anew at each doping and temperature.", "While one sign of carrier conducts, the coefficient depends on how the relaxation time changes with energy, and not on its length. The second set of values has scattering in proportion to the density of states, which in doped crystals missed measurements by more, nearly always falling short, and sometimes had the wrong sign.", "The highest power factor is sought among the dopings of 10¹⁷ to 10²¹ per cm³ that give the coefficient the carriers' own sign, and leave the Fermi level within 0.5 eV of the gap.", "Doping only moves the Fermi level in the static crystal's bands, which is crude at 10²¹ per cm³. Phonon drag and polarons are left out, and whether the crystal can be so doped or so heated isn't calculated.", "The remaining notes are on the crystal's structure and ground state.", "The gap in r²SCAN+rVV10 is typically 20 to 30% too narrow, by our tests."], "structure": {"cell": {"a": 6.984, "b": 7.794, "c": 11.883, "beta": 124.42}, "sites": [["Sr", "4e", 0.213, 0.1084, 0.2511], ["P", "4e", 0.1227, 0.6064, 0.0636], ["Se", "4e", 0.109, 0.1965, 0.9461], ["Se", "4e", 0.28, 0.6996, 0.959], ["Se", "4e", 0.3676, 0.0018, 0.7655]], "relaxed_in": "r²SCAN+rVV10", "starting_structure": "a measured one from the Crystallography Open Database"}, "values": {"net_doping_per_cm3": [1e+18, 1e+19, 1e+20, 1e+21], "seebeck_coefficient_microvolt_per_K": {"300 K": [611, 415, 235, 90], "600 K": [718, 520, 324, 138], "900 K": [759, 560, 363, 168]}, "seebeck_coefficient_with_scattering_by_density_of_states_microvolt_per_K": {"300 K": [496, 299, 120, 32], "600 K": [625, 427, 235, 78], "900 K": [692, 494, 298, 118]}, "seebeck_coefficient_by_axis_microvolt_per_K": {"best conducting": {"300 K": [604, 408, 231, 81], "600 K": [708, 509, 314, 144], "900 K": [766, 568, 371, 177]}, "second": {"300 K": [632, 435, 251, 108], "600 K": [736, 537, 341, 136], "900 K": [753, 554, 355, 156]}, "third": {"300 K": [594, 398, 217, 77], "600 K": [704, 506, 311, 131], "900 K": [755, 557, 359, 169]}}, "conductivity_over_relaxation_time_1e18_per_ohm_m_s": {"300 K": [0.014, 0.14, 1.3, 9.0], "600 K": [0.0089, 0.089, 0.87, 7.1], "900 K": [0.0065, 0.065, 0.64, 5.5]}, "conductivity_over_relaxation_time_by_axis_1e18_per_ohm_m_s": {"best conducting": {"300 K": [0.019, 0.19, 1.7, 12], "600 K": [0.012, 0.11, 1.1, 9.2], "900 K": [0.0082, 0.082, 0.81, 7.3]}, "second": {"300 K": [0.014, 0.14, 1.3, 9.8], "600 K": [0.01, 0.1, 1.0, 8.4], "900 K": [0.0079, 0.079, 0.77, 6.4]}, "third": {"300 K": [0.009, 0.089, 0.79, 4.7], "600 K": [0.005, 0.05, 0.48, 3.7], "900 K": [0.0035, 0.035, 0.34, 2.9]}}, "fermi_level_below_the_valence_band_top_eV": {"300 K": [-0.11, -0.05, 0.01, 0.11], "600 K": [-0.3, -0.18, -0.06, 0.08], "900 K": [-0.52, -0.34, -0.16, 0.04]}, "conductivity_mass_in_electron_masses": {"300 K": [2.0, 2.0, 2.2, 3.1], "600 K": [3.2, 3.2, 3.2, 4.0], "900 K": [4.3, 4.3, 4.4, 5.1]}, "seebeck_mass_in_electron_masses": {"300 K": [2.5, 2.5, 2.8, 3.2], "600 K": [2.8, 2.8, 2.9, 2.7], "900 K": [2.6, 2.6, 2.6, 2.4]}, "highest_power_factor_over_relaxation_time_1e10_W_per_m_K2_s": {"300 K": 8.9, "600 K": 15, "900 K": 16}, "doping_at_that_power_factor_per_cm3": {"300 K": 4e+20, "600 K": 6e+20, "900 K": 8e+20}, "seebeck_coefficient_at_that_power_factor_microvolt_per_K": {"300 K": 148, "600 K": 180, "900 K": 190}, "gap_of_these_bands_eV": 2.58}, "ground_state": {"method": "r²SCAN+rVV10", "program": "dft", "energy_above_hull_meV_per_atom": 0, "magnetic_order": "none"}, "notes_on_the_results": {"notes": ["The bands have a gap of 2.58 eV, against a gap of 2.59 eV without spin–orbit coupling.", "Within 0.3 eV of their top, the valence bands have maxima at the zone-boundary point k = (0.5, 0, 0) (one valley), at the zone-boundary point k = (0, 0.5, 0.5) (one valley, 0.12 eV lower) and at the zone-boundary point k = (0, 0.5, 0.5) (one valley, 0.19 eV lower). Here k is in the reciprocal axes of the conventional cell. Valleys with a barrier of under 15 meV between them count as one. Where two bands cross, the interpolation can make the crossing look like a valley.", "The sums count the calculated bands' states within 1.2 eV of the band edges, with BoltzTraP2's limit on the Fermi function's argument (fd._FD_XMAX) set to 60. For the second set, our script finds the mean squared velocity at each energy in bins of 0.005 meV, on up to eight randomly shifted k-meshes.", "BoltzTraP2 interpolated the bands from 670 k-points that symmetry leaves distinct, and misses further points near the edges by about 2 meV. The crystal's lattice planes lie up to 9.8 Å apart, so each k-point near a band edge was put on a line of 12 across the zone, at right angles to those planes. As a check, the sums were repeated with lines of half as many, and with a Fourier series that is smoother from one line to the next, each time with other random shifts. That changes the given tables of Seebeck coefficients and conductivities by 2% or less, with a coefficient's size taken as at least 86 μV/K and at most 500."]}, "run_times": {"this_property": ["r²SCAN single point (20 atoms, 24 k-points): 13 s on 4 vCPUs (AMD EPYC).", "r²SCAN single point (20 atoms, 72 k-points): 11 s on 16 vCPUs (AMD EPYC).", "r²SCAN single point with band energies, 3 runs (20 atoms, 24 k-points): from 7 s (bands at 15 k-points) to 18 s (bands at 55 k-points) on 16 vCPUs (AMD EPYC), summing to 38 s.", "r²SCAN+SOC single point with band energies, 4 runs (20 atoms, 24 k-points): from 38 s (bands at 26 k-points) to 2.0 min (bands at 86 k-points) on 16 vCPUs (AMD EPYC), summing to 5.9 min.", "r²SCAN+SOC single point with band energies, 3 runs (20 atoms, 24 k-points): from 4.0 min (bands at 140 k-points) to 8.7 min (bands at 139 k-points) on 16 vCPUs (Intel Xeon), summing to 18 min.", "BoltzTraP2, band interpolation and Boltzmann transport, 3 runs (20 atoms, 21 bands): from 16 s (526 irreducible k-points) to 23 s (670 irreducible k-points) on 4 vCPUs (AMD EPYC), summing to 55 s.", "BoltzTraP2, band interpolation and search for valleys (20 atoms, 21 bands, 257 irreducible k-points): 3 s on 4 vCPUs (AMD EPYC).", "Together these used 6.6 vCPU-hours."]}}